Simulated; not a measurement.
{"formula": "Sc2Se", "space_group": "P-3m1", "property": "relaxed structure and formation energy", "method": {"name": "r²SCAN", "program": "dft", "known_error": "On compounds other than oxides and halides in our tests, it missed measured formation enthalpies by 0.06 eV per atom and volumes by 1.6% on average. Its competing phases and elements may have used any of our builds. Put on one zero, their energies agreed within 0.13 meV per atom in nine of ten, but about one magnetic run in fifty ended in another state."}, "notes": ["A learned potential took the relaxation's first steps, and DFT finished it. No distortion of lower symmetry was looked for, except any that an order of spins or orbitals brings, so the crystal may be unstable against one.", "The hull is built from a list of measured and predicted phases of these elements, in the same method. Most of those were relaxed by a learned potential and then loosely by DFT, which in a few left the potential's cell as it was.", "In our tests the cohesive energies of 22 transition metals missed by 0.4 eV per atom on average, and a compound carries its elements' errors in proportion.", "The states at the Fermi level are averaged over about 0.1 eV.", "The formation energy is relative to hcp Sc (ferromagnetic in r²SCAN, unlike the real metal; the moments lower that metal by about 40 meV per Sc atom) and trigonal Se.", "r²SCAN can give a metal moments that are too large, or that the real one lacks, and can choose the wrong order."], "structure": {"cell": {"a": 3.615, "c": 6.012}, "sites": [["Sc", "2d", "1/3", "2/3", 0.2882], ["Se", "1a", 0, 0, 0]], "relaxed_in": "r²SCAN", "before_relaxation": {"source": "a calculated one from the Alexandria database", "space_group": "P-3m1", "cell": {"a": 3.633, "c": 5.976}, "sites": [["Sc", "2d", "1/3", "2/3", 0.2846], ["Se", "1a", 0, 0, 0]]}}, "values": {"formation_energy_eV_per_atom": -1.164, "energy_above_hull_meV_per_atom": 60, "cohesive_energy_eV_per_atom": 4.69, "band_gap_eV": 0.0, "states_at_fermi_level_per_eV_per_atom": 0.74, "unenhanced_sommerfeld_coefficient_mJ_per_K2_per_mol_of_atoms": 1.74, "density_g_per_cm3": 4.12, "volume_Å3_per_atom": 22.68, "magnetic_order": "antiferromagnetic", "kind_of_order_is_decided_in_this_method": true, "net_moment_μB_per_formula_unit": 0.0, "dimensions_of_bonding": 3, "is_polar": false, "nearest_neighbours_Å": {"Sc–Se": 2.71}, "neighbours": {"Sc": "3 Se at 2.71 Å and 9 Sc (3 at 3.29 and 6 at 3.62 Å)", "Se": "6 Sc at 2.71 Å [SeSc₆ octahedron, angles 84 to 96°]"}, "lowest_mixture_of_other_formulas": [{"formula": "ScSe", "space_group": "P6_3/mmc", "share_of_atoms": 0.667, "formation_energy_eV_per_atom": -1.836, "structure_is_by_analogy": true}, {"formula": "Sc", "share_of_atoms": 0.333}], "energy_above_that_mixture_meV_per_atom": 60}, "notes_on_the_results": {"notes": ["Through its 3 Se, Sc shares edges with 3 Sc, and corners with 9 Sc (Sc–Se–Sc 84 to 180°).", "Another structure of this formula, one built by analogy with a form of Sc₂Te, in space group Pnma, lies 34 meV per atom below the crystal. That structure has a formation energy of −1.198 eV per atom and 20.5 Å³ per atom, and is listed with 36 atoms in its primitive cell. On its own mesh of k-points, that structure's gap is zero in r²SCAN (a full calculation may find another magnetic order, and a gap that differs by about 1 eV).", "The ScSe in the mixture lies 33 meV per atom below a measured form, which is in space group Fm-3m (COD 1537916)."]}, "run_times": {"relaxation_and_ground_state": ["The learned potential PET-MAD, first guess at the structure, which DFT may not use (3 atoms): 13 s on 4 vCPUs (AMD EPYC).", "r²SCAN single point, 9 runs: from 6 s (3 atoms, 847 k-points, light settings) to 19 s (6 atoms, 450 k-points, spin-polarised, light settings) on 4 vCPUs (AMD EPYC), summing to 1.7 min.", "r²SCAN single point, 5 runs (6 atoms, spin-polarised): from 11 s (486 k-points, light settings) to 19 s (576 k-points, light settings) on 16 vCPUs (AMD EPYC), summing to 73 s.", "r²SCAN relaxation (3 atoms, 700 k-points, spin-polarised, 5 steps): 16 s on 4 vCPUs (AMD EPYC).", "r²SCAN relaxation, 2 runs (3 atoms, spin-polarised, 5 steps): 19 s (3,564 k-points) and 20 s (3,600 k-points) on 16 vCPUs (AMD EPYC).", "r²SCAN single point with band energies (6 atoms, 1,800 k-points, bands at 182 k-points, spin-polarised): 23 s on 16 vCPUs (AMD EPYC).", "Together these used 45 vCPU-minutes."]}}